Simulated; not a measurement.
{"film": "amorphous In–Zn oxide (In:Zn = 1:5)", "defect": "one H in an oxygen vacancy", "method": "Plane-wave PAW DFT in VASP 6.6.1, with the potentials In_d, Ga_d_GW, Zn, O and H, at 450 eV, in a periodic amorphous cell of about 72 metal atoms, made self-consistent at the one k-point (¼, ¼, ¼). Each run begins with a rough one in PBEsol, which in a charged cell gives a BRMIX warning, as it starts from neutral atoms. Every run is a single point at a structure that r²SCAN relaxed in our DFT code, in a cell that a learned potential had quenched. A defect's structure is a minimum from a search about one site. It needn't be the lowest there, nor its charge the stable one. The cell has one defect for about 100 O, and a uniform background cancels any charge. Its O are matched to the perfect film's by the least movement, which also names any vacant site, and a distance from the defect is from the nearest of that site and its H. r²SCAN and LAK are meta-GGAs, and HSE06 is a screened hybrid. A shift is a core electron's binding energy, as XPS sees it, less its element's mean in the perfect cell. An initial-state shift has no hole, and is that of the depth of r²SCAN's 1s level, for the metals too. A shift with the hole comes from the cost in total energy of taking an electron from one atom's O 1s, In 3d, Ga 2p or Zn 2p shell and out of the cell, while the valence electrons relax, without spin, and the atoms and the other core electrons are held. That cost less the 1s level's depth is set against its mean over eight O, or two atoms of that metal, drawn at random from the perfect cell, and the difference is added to the initial-state shift. A defect's cell is aligned with the perfect one on the levels of the half of the atoms that lie furthest from the defect. The atoms described are any hydroxyl's O, the nearest metal to any H on metal and, where electrons are trapped, the nearby metal or pair of metals whose spheres gain most s electrons in r²SCAN. Beside an H, those must also match the metals that hold the electrons in our DFT code. If that leaves no O or no metal, the most changed one is added, which is that within 4 Å whose 1s level the defect moves most, up or down. In, Ga and Zn count as bonded to O within 2.65, 2.35 and 2.5 Å, and to H within 2.45, 2.2 and 2.25, and H to O within 1.3.", "film's_making": "The film is modelled by 6 cubic, periodic and stoichiometric cells of 150 atoms, with no surface and no hydrogen of their own. A learned potential cooled each from a melt, at 30 K/ps from 1,900 to 700 K, at no pressure. Most compositions were cooled more slowly, but those like this one then tend to crystallise. 2 more of this film's cells were dropped for beginning to crystallise. r²SCAN relaxed the cells to zero pressure, though a cube keeps a shear stress of about 1 GPa, and aged them: it put a vacancy (neutral, and +2) or a proton at each O, or a hydride beside each metal atom, relaxed, undid that and relaxed again, and kept any form that was over 0.04 eV lower with no O–O or metal–metal bond. A wider search can still find lower ones. A sputtered or ALD film isn't made so, and its structure may differ.", "known_errors": "An initial-state shift can have the wrong sign beside a defect: in our first 450 or so defects, r²SCAN's hole added 0.4 to 1.0 eV at a hydroxyl, and took 0.3 to 1.0 eV from a metal with trapped electrons, 0.2 ± 0.1 from a hydride's metal and 0.1 ± 0.2 from an O beside a vacancy. Beside a charged defect that was alone, with no free carriers, the shifts would be roughly 0.2 eV higher for each positive charge and lower for each negative one, which can be 100% of them, and that isn't added. The few drawn atoms leave the zero of the shifts with a hole unsure by about 0.04 eV, or 8% of a shift of 0.5 eV. In five defects' cells, a cutoff of 600 eV or four k-points moved r²SCAN's shifts by at most 0.01 eV, or 2% of their mean size. Between gases, such shifts were within about 5% of those of PySCF with all electrons, though each metal had only two or three gases. No larger cell was tried, and no second code has repeated a film.", "lab_check": "Against hydroxyls' measured O 1s shifts in eight crystalline hydroxides and oxyhydroxides, r²SCAN's were 14% (0.16 eV) off on average, mostly too small, which passes our bar of 25%. LAK's and HSE06's were 12% off. In amorphous InGaZnO₄, ZnGa₂O₄ and ZnAl₂O₄, seven separations of O 1s from a metal's line, less the same in that metal's own oxide, were 92% (0.23 eV) off in r²SCAN, which misses that bar, though the sources themselves scatter by 0.1 to 0.3 eV. The shifts of metal–metal bonds in GaSe and InSe had the right sign and were 33% too small, but are too few for a test. No shift at a vacancy or a hydride was checked.", "series": "XPS shifts: single H atoms in oxygen vacancies in amorphous In–Zn oxide (In:Zn = 1:5)", "cell": {"name": "cell 1, site 141", "atoms_with_no_defect": "In12 Zn60 O78", "side_Å": 12.31, "film's_density_g/cm³": 5.92}, "charge": "+1", "hydrogen_is": "H on metal", "metals_about_the_vacant_site_in_the_perfect_film": "In3", "atoms_within_4_Å_of_the_defect_or_described_below,_by_their_numbers_in_this_cell,_xyz_in_Å": "the vacant site: 0.31 -0.01 -0.23; H 149: 0.00 0.00 0.00; In 2: -1.65 0.04 0.77; In 7: 2.14 0.24 0.77; O 112: 1.94 2.15 0.04; O 123: 1.60 -1.40 1.81; In 6: 1.16 -0.99 -2.81; O 140: -0.95 0.23 2.84; O 110: -1.80 2.34 0.67; O 132: -0.91 -0.43 -3.02; O 91: 1.32 1.24 -2.89; O 115: -3.16 0.38 -0.74; O 101: 1.07 -2.79 -1.86; O 137: -2.15 -2.40 -0.96; In 10: 0.12 3.33 0.62; Zn 63: 0.61 -0.89 3.39; Zn 21: 1.85 2.79 -1.81; Zn 19: -0.57 1.52 -3.37; O 133: -2.83 -1.37 1.83; Zn 25: -2.70 2.25 -1.06; In 5: -2.85 -0.93 -2.33; O 122: 4.01 -0.96 0.35; Zn 24: -0.74 -3.53 -1.66", "about_this_form": ["The perfect film here is a lower form of the cell, to which the search for this defect led, though the drawn atoms are the first form's."], "atoms": [{"line": "O 1s of atom 123", "is": "the most changed O within 4 Å", "neighbours_(and_how_many_O_each_metal_has)": "Zn at 1.93 Å (4 O), Zn at 1.93 Å (4 O), In at 2.01 Å (4 O)", "from_the_defect_Å": 2.78, "in_the_perfect_film": "Zn at 1.88 Å (4 O), Zn at 1.89 Å (4 O), In at 2.05 Å (5 O)", "moved_from_there_Å": 0.23, "initial-state_shift_in_r²SCAN_eV": -0.03, "of_which_the_change_from_the_perfect_film_eV": 0.47, "shift_with_the_hole_eV": {"r²SCAN": -0.13, "LAK": -0.11, "HSE06": -0.09}}, {"line": "In 3d of atom 2", "is": "the nearest metal to an H on metal", "neighbours": "O at 2.12, 2.16, 2.19 and 2.32 Å; H at 1.82 Å; nearest metal Zn at 3.06 Å", "from_the_defect_Å": 1.82, "in_the_perfect_film": "O at 2.10, 2.14, 2.15, 2.19 and 2.32 Å; nearest metal Zn at 3.04 Å", "moved_from_there_Å": 0.11, "initial-state_shift_in_r²SCAN_eV": 0.46, "of_which_the_change_from_the_perfect_film_eV": 0.12, "shift_with_the_hole_eV": {"r²SCAN": 0.28, "LAK": 0.27, "HSE06": 0.31}}], "other_atoms_within_4_Å": {"columns": "the atom (and its neighbours), its distance from the defect in Å, its initial-state shift in r²SCAN, and the change in that from the perfect film, in eV", "rows": ["In 7 (4 O and 1 H, was 5 O) 2.10 0.73 0.56", "O 112 (In2Zn2) 2.72 0.41 0.33", "In 6 (5 O) 2.88 0.09 0.19", "O 140 (InZn3) 3.00 0.24 -0.21", "O 110 (In2Zn2) 3.03 0.41 0.03", "O 132 (In2Zn2) 3.07 0.08 0.09", "O 91 (InZn3) 3.11 0.40 0.23", "O 115 (In2Zn2) 3.27 0.18 0.07", "O 101 (In2Zn) 3.31 -0.13 0.24", "O 137 (InZn2) 3.36 -0.52 -0.02", "In 10 (5 O) 3.39 -0.07 0.01", "Zn 63 (4 O) 3.55 -0.22 -0.15", "Zn 21 (4 O) 3.57 0.02 0.15", "Zn 19 (4 O) 3.60 0.27 0.16", "O 133 (InZn3) 3.64 0.24 -0.07", "Zn 25 (4 O) 3.67 0.61 0.06", "In 5 (5 O) 3.80 -0.24 -0.03", "O 122 (InZn4) 3.87 0.52 0.16", "Zn 24 (4 O) 3.94 -0.30 0.02"]}, "initial-state_shifts_in_r²SCAN_of_the_cell's_77_O": {"mean_change_from_the_perfect_film_of_the_11_within_4_Å_eV": 0.12, "greatest_eV": {"here": 0.83, "at_the_same_sites_in_the_perfect_film": 0.77}, "number_over_+0.8_eV": {"here": 1, "at_the_same_sites_in_the_perfect_film": 0}}, "rough_addition_to_the_shifts_beside_the_defect_if_it_were_alone,_with_no_background_or_free_carriers,_as_a_point_charge_in_the_film's_calculated_static_permittivity_eV": 0.23, "mean_seconds_for_one_hole_on_16_vCPUs,_with_the_last_two_starting_from_r²SCAN's_orbitals": {"the start in PBEsol": 142, "r²SCAN": 248, "LAK": 351, "HSE06": 1812}, "run_times": ["r²SCAN ground state, with core levels and field gradients, in VASP, 2 runs (150 atoms): 355 to 434 s each on 16 vCPUs (Intel Xeon).", "single points with a core hole in r²SCAN, then LAK, then HSE06, in VASP, 2 runs (150 atoms): 2,147 to 2,960 s each on 16 vCPUs (AMD EPYC).", "LAK ground state, with core levels and field gradients, in VASP (150 atoms): 654 s on 16 vCPUs (AMD EPYC).", "HSE06 ground state, with core levels and field gradients, in VASP (150 atoms): 2,566 s on 16 vCPUs (AMD EPYC)."]}